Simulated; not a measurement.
{"what": "The least recoil energy that knocks H off a surface, as in sputtering and in the ion step of plasma atomic layer etching", "surface": "α-quartz SiO₂(10-10) with 7.6 vicinal silanols per nm²", "kick": "It's given to the H atom, along the outward normal.", "series": "Other records change the material, its ending, the modifier, its coverage, the kicked atoms or the angle.", "method": "Born–Oppenheimer molecular dynamics in plane-wave PAW DFT, with r²SCAN in VASP, a cutoff of 400 eV and no dipole correction. It has Γ alone, Gaussian smearing of 0.08 eV, whose free energy it follows, and the PAW files H, O and Si.", "search": "The kicked atoms are given one common velocity, and the rest start still, at 0 K. Velocity Verlet moves them on VASP's forces, with no thermostat and a time step that keeps each move under about 0.1 Å. As bonds stretch, the electrons are solved again from spin-polarised starts, and a lower state is taken. A trial near the threshold then goes back to about where that state became the lower. The energy that it still gains is added to the outward motion of the kicked atoms and their ligands. A trial ends once the leading atom has turned back, or has come clear, with whatever it carries, by 2.5 Å more than the covalent radii's sum and at least 4 Å, or by 0.8 Å less once it's over the whole slab and pulled by under 0.2 eV/Å. One that does neither in 1.6 ps or 700 steps, or that nears the slab's next image, counts as not leaving. One that is clear counts as leaving if it has energy to spare. That is its kinetic energy along the normal, less the binding that remains and the numerical drift of the total energy, of which a hot molecule, or one with atoms that weren't kicked, is charged only its rise's share. The binding comes from the slab and the fragment calculated apart, each neutral and as it stands. Kicks are tried until one that takes it off and one that doesn't lie within 6%. That assumes that a stronger kick never does less, which can fail where the atom runs into others or can take them with it. Where that seemed likely, a weaker kick was tried too.", "limits": "This is one site and one direction, and counts only the first flight. What leaves is taken to be neutral, and the electrons stay in their lowest state that was found. Their total spin is free to change, which a real flight may be too quick for, and would then cost more. There are no vibrations, which would spread the threshold, and no spin–orbit coupling, which would lower it for a heavy open-shell atom. It isn't the ion energy at which sputtering begins, since an ion passes on only part of its energy, and that has to be turned outwards.", "check_against_measurements": "Three thresholds in r²SCAN were checked against electron-beam damage. A threshold's largest part is the energy to free an atom, which was checked by 24 elements' cohesive energies, without zero-point or spin–orbit terms. In r²SCAN those are a mean of 0.36 eV (6%) off, and the differences between elements 0.51 eV (25%), of which 94% have the right sign. The three thresholds meet the marks that were set beforehand, and those differences miss theirs, of 20%. Neither check has a surface of this sort, so it's unchecked.", "slab": "H₂₀O₇₀Si₃₀, over 131 Å². The slab was cut from the bulk crystal, with six planes of Si. Its lowest layers are held at the bulk's places, and their cut bonds are capped with OH. Its top was annealed with the learned potential PET-MAD-S 1.6, and r²SCAN+rVV10 then chose among several forms. Its lattice is r²SCAN+rVV10's, from our DFT code. Its free atoms were relaxed in r²SCAN in VASP, to a largest force of 0.03 eV/Å.", "threshold_in_r²SCAN": {"eV": 7.49, "between_eV": [7.293, 7.694], "found": "as the middle of those two kicks, to within 2.7%", "the_H_leaves_just_above_it_as": "H", "ratio_to_the_frozen_removal_energy": 1.3, "note": "After a kick of 7.293 eV, H turns back, with any bonds to the slab stretched far or broken. It then still has 1.3 eV of sideways motion, and wasn't followed further, so it might bounce off, and a kick under this threshold remove it in the end."}, "the_kicked_atoms": {"about": "In r²SCAN, before the kick. Bonds are judged by distance, up to 1.25 times the covalent radii's sum, but none is counted between a compound's cations, and only one for an H on a non-metal. Bader's charges scatter by about 0.1 e between like atoms.", "kicked_mass_Da": 1.0, "depth_of_the_H_under_the_highest_atom_Å": 0.0, "bonds_to_the_rest_Å": {"H–O": [0.98]}, "Bader_charges_e": {"the_kicked_H": 0.71, "mean_of_the_atoms_that_hold_it": {"O": -1.51}}, "the_slab's_gap_on_these_k_points_eV": 6.52}, "frozen_removal_energy": {"about": "The energy to take the kicked atoms far away with every atom frozen, theirs and the slab's, as single points on the r²SCAN structure. The slab and the free atoms are each neutral, and each the lowest that a few starting spins led to. The other methods start from r²SCAN's electronic states, and only rVV10 has long-range dispersion. Nothing relaxes, so it's more than a desorption energy.", "eV": {"r²SCAN": 5.77, "r²SCAN+rVV10": 5.79, "PBEsol": 6.02, "RPBE": 5.49, "HSE06": 5.82}, "the_methods": "agree that it costs energy", "spread_eV": 0.53, "spread_%_of_r²SCAN's": 9.2, "moments_in_r²SCAN_μB": {"free H": 1, "the slab that is left": 1.0}}, "trials_in_r²SCAN": [{"kick_eV": 7.293, "outcome": "the H turned back, while still moving fast sideways", "after_fs": 18, "steps_calculated": 51, "highest_rise_Å": 2.05, "gained_by_changes_of_spin_state_eV": 0.04, "drift_of_the_total_energy_%_of_the_kick": 0.3}, {"kick_eV": 7.694, "outcome": "H leaves", "after_fs": 19, "steps_calculated": 57, "highest_rise_Å": 2.86, "kinetic_energy_along_the_normal_eV": 0.24, "binding_that_remains_eV": 0.03, "spare_eV": 0.19, "gained_by_changes_of_spin_state_eV": 0.03, "drift_of_the_total_energy_%_of_the_kick": 0.3}, {"kick_eV": 8.372, "outcome": "H leaves", "after_fs": 15, "steps_calculated": 49, "highest_rise_Å": 3.2, "kinetic_energy_along_the_normal_eV": 1.2, "binding_that_remains_eV": 0.02, "spare_eV": 1.16, "gained_by_changes_of_spin_state_eV": 0.01, "drift_of_the_total_energy_%_of_the_kick": 0.2}], "the_slowest_flight_that_left": {"about": "In r²SCAN, after the kick of 7.694 eV. The rise, the kinetic energy and the pull are along the normal, for the centre of mass of the kicked atoms with any ligands that hung on them, less any that have broken away. Their moment is that within the PAW spheres, which hold only part of it.", "columns": ["fs", "rise_Å", "kinetic_energy_eV", "the_cell's_potential_energy_eV", "pull_back_eV_per_Å", "moment_μB"], "rows": [[1.42, 0.54, 6.94, 0.73, 3.26, 0.0], [3.0, 1.06, 4.49, 2.83, 5.49, 0.0], [4.98, 1.54, 1.94, 4.71, 4.93, 0.0], [8.35, 2.02, 0.64, 5.43, 1.28, 0.3], [13.93, 2.51, 0.29, 5.72, 0.29, 0.36]], "hardest_pull_eV_per_Å": 5.53, "at_a_rise_of_Å": 1.15, "as_H_comes_clear": {"angle_from_the_normal_deg": 68, "kinetic_energy_of_its_sideways_motion_eV": 1.51, "kinetic_energy_of_the_slab_eV": 0.09, "largest_move_of_an_atom_of_the_slab_Å": 0.18}}, "least_energy_of_a_particle_that_could_give_the_kick": {"about": "By the kinematics of one elastic head-on collision, from the r²SCAN threshold. They hold only for one direct hit from behind the atom, as by an electron that has crossed a thin foil, and aren't thresholds for a plasma's ions.", "an_ion_eV": {"He": 11.7, "Ne": 41.3, "Ar": 78.0, "Kr": 160.0, "Xe": 248.0}, "an_electron_keV": 3.43}, "tests_of_the_method": {"The frozen removal energy in r²SCAN on a shifted 2×2 mesh": {"eV": 5.77, "difference_eV": 0.0, "difference_%": 0.0}}, "structure": {"about": "In Å, with atoms counted from 0.", "cell": [[11.121, 0.0, 0.0], [0.937, 11.766, 0.0], [0.0, 0.0, 23.0]], "symbols": ["Si", "Si", "Si", "Si", "Si", "O", "O", "O", "O", "O", "O", "O", "O", "O", "O", "O", "O", "O", "O", "O", "Si", "Si", "Si", "Si", "Si", "Si", "Si", "Si", "Si", "Si", "O", "O", "O", "O", "O", "O", "O", "O", "O", "O", "O", "O", "O", "O", "O", "Si", "Si", "Si", "Si", "Si", "O", "O", "O", "O", "O", "O", "O", "O", "O", "O", "O", "O", "O", "O", "O", "Si", "Si", "Si", "Si", "Si", "Si", "Si", "Si", "Si", "Si", "O", "O", "O", "O", "O", "O", "O", "O", "O", "O", "O", "O", "O", "O", "O", "H", "H", "H", "H", "H", "H", "H", "H", "H", "H", "O", "O", "O", "O", "O", "H", "H", "H", "H", "H", "O", "O", "O", "O", "O", "H", "H", "H", "H", "H"], "positions": [[2.844, 0.477, 3.166], [5.443, 5.183, 3.166], [8.042, 9.89, 3.166], [9.704, 2.83, 3.166], [1.182, 7.536, 3.166], [4.239, 1.069, 3.729], [6.838, 5.776, 3.729], [9.437, 10.482, 3.729], [11.099, 3.422, 3.729], [2.577, 8.129, 3.729], [1.736, 0.404, 4.334], [4.335, 5.11, 4.334], [6.935, 9.817, 4.334], [8.596, 2.757, 4.334], [11.196, 7.464, 4.334], [2.328, 3.493, 4.897], [4.928, 8.199, 4.897], [6.589, 1.14, 4.897], [9.188, 5.846, 4.897], [11.788, 10.552, 4.897], [5.005, 1.33, 5.123], [7.604, 6.037, 5.123], [10.203, 10.743, 5.123], [0.744, 3.684, 5.123], [3.343, 8.39, 5.123], [2.079, 11.135, 5.425], [3.741, 4.076, 5.425], [6.34, 8.782, 5.425], [8.002, 1.723, 5.425], [10.601, 6.429, 5.425], [4.744, 2.837, 5.647], [7.344, 7.544, 5.647], [9.004, 0.483, 5.648], [0.48, 5.189, 5.649], [3.079, 9.895, 5.649], [4.462, 0.29, 6.235], [7.06, 4.998, 6.236], [9.664, 9.704, 6.238], [11.328, 2.643, 6.236], [2.805, 7.349, 6.236], [0.943, 0.162, 6.816], [3.531, 4.865, 6.816], [6.135, 9.573, 6.815], [7.806, 2.516, 6.815], [10.41, 7.224, 6.816], [5.797, 11.035, 7.418], [7.463, 3.977, 7.418], [10.066, 8.684, 7.421], [0.603, 1.624, 7.421], [3.196, 6.327, 7.421], [1.915, 2.19, 8.189], [4.507, 6.889, 8.188], [7.109, 11.599, 8.181], [8.776, 4.545, 8.18], [11.379, 9.253, 8.185], [4.545, 10.898, 8.428], [6.208, 3.836, 8.424], [8.81, 8.545, 8.428], [10.467, 1.49, 8.426], [1.943, 6.194, 8.43], [4.261, 2.326, 9.438], [6.859, 7.017, 9.415], [9.459, 11.723, 9.414], [11.121, 4.668, 9.428], [2.601, 9.385, 9.438], [2.672, 2.551, 9.569], [5.272, 7.248, 9.563], [6.935, 0.189, 9.559], [9.534, 4.901, 9.562], [1.013, 9.614, 9.566], [4.063, 10.034, 9.714], [5.726, 2.972, 9.711], [8.315, 7.676, 9.706], [9.975, 0.622, 9.706], [1.456, 5.329, 9.714], [2.472, 4.1, 9.95], [5.072, 8.799, 9.943], [6.735, 1.739, 9.94], [9.336, 6.451, 9.944], [11.933, 11.164, 9.947], [2.27, 1.44, 2.0], [4.869, 6.147, 2.0], [7.468, 10.853, 2.0], [9.13, 3.794, 2.0], [11.729, 8.5, 2.0], [4.232, 10.776, 2.607], [5.894, 3.716, 2.607], [8.493, 8.422, 2.607], [10.154, 1.363, 2.607], [1.632, 6.069, 2.607], [1.326, 1.627, 2.058], [3.925, 6.333, 2.058], [6.524, 11.04, 2.058], [8.186, 3.98, 2.058], [10.785, 8.686, 2.058], [3.584, 10.234, 2.15], [5.246, 3.174, 2.15], [7.845, 7.88, 2.15], [9.506, 0.821, 2.15], [0.985, 5.527, 2.15], [2.125, 1.59, 10.776], [4.731, 6.291, 10.775], [7.327, 10.998, 10.769], [8.981, 3.943, 10.768], [11.585, 8.655, 10.774], [1.189, 1.637, 11.04], [3.798, 6.34, 11.047], [6.395, 11.052, 11.045], [8.046, 3.999, 11.038], [10.651, 8.704, 11.041], [4.208, 10.934, 11.048], [5.88, 3.872, 11.045], [8.428, 8.57, 11.044], [10.089, 1.518, 11.044], [1.583, 6.227, 11.05], [2.837, 0.051, 11.061], [5.443, 4.753, 11.061], [8.006, 9.458, 11.05], [9.664, 2.405, 11.05], [1.159, 7.114, 11.058]], "held_atoms": [0, 1, 2, 3, 4, 5, 6, 7, 8, 9, 10, 11, 12, 13, 14, 15, 16, 17, 18, 19, 20, 21, 22, 23, 24, 25, 26, 27, 28, 29, 80, 81, 82, 83, 84, 85, 86, 87, 88, 89, 90, 91, 92, 93, 94, 95, 96, 97, 98, 99], "kicked_atoms": [115], "direction_of_the_kick": [0, 0, 1], "moves_of_over_0.2_Å_by_the_end_of_the_trial_at_7.694_eV": {"H 115": [0.83, -2.49, 2.86]}}, "run_times": ["r²SCAN relaxation in VASP (120 atoms): 450 s on 32 vCPUs (AMD EPYC).", "single point in VASP (r²SCAN), 6 runs (119 to 120 atoms): 94 to 876 s each on 32 vCPUs (AMD EPYC, Intel Xeon).", "single points of a free atom or molecule in VASP, in several spin states (r²SCAN) (1 atoms): 19 s on 16 vCPUs (Intel Xeon).", "a leg of a r²SCAN trajectory in VASP, 3 runs (120 atoms): 2,530 to 3,753 s each on 32 vCPUs (AMD EPYC).", "single points in VASP (r²SCAN, r²SCAN+rVV10, PBEsol, RPBE), 2 runs (119 to 120 atoms): 172 to 264 s each on 32 vCPUs (AMD EPYC).", "single points of a free atom or molecule in VASP, in several spin states (r²SCAN, r²SCAN+rVV10, PBEsol, RPBE) (1 atoms): 44 s on 16 vCPUs (Intel Xeon).", "r²SCAN single point in VASP, with Bader's charges by critic2 (120 atoms): 110 s on 32 vCPUs (Intel Xeon).", "single points in VASP (r²SCAN, HSE06), 2 runs (119 to 120 atoms): 401 to 670 s each on 32 vCPUs (AMD EPYC).", "single points of a free atom or molecule in VASP, in several spin states (r²SCAN, HSE06) (1 atoms): 64 s on 16 vCPUs (AMD EPYC)."]}